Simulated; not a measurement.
{"property": "adsorption energy", "adsorbate": "HBr", "adsorbate_name": "hydrogen bromide", "adsorbate_formula": "HBr", "surface": "bare bixbyite In₂O₃(111)", "series": ["Adsorption of the hydrides of Ge, As, Se and Br on bare bixbyite In₂O₃(111), changing the element", "Adsorption of the hydrogen halides on bare bixbyite In₂O₃(111), changing the halogen", "Adsorption of HBr on bare oxides, changing the oxide", "Adsorption of HBr on bixbyite In₂O₃(111), changing how the surface is ended"], "definition": "The energy of the slab with one adsorbate, less those of the relaxed clean slab and the free adsorbate, so that a negative one means binding. It has no zero-point, thermal or spin–orbit term.", "method": "Plane-wave PAW DFT, with a dipole correction and Gaussian smearing of 0.01 eV, extrapolated to none. r²SCAN+rVV10 relaxed the slabs at a cutoff of 570 eV with the Γ point. rev-vdW-DF2, RPBE-D3, HSE06-D3 and ωB97M-V are self-consistent single points on those structures, at 510 eV (570 for ωB97M-V). D3 is the dftd3 library's, with zero damping for RPBE and Becke–Johnson damping for HSE06. The free adsorbate is in a box, at Γ. The DFT code's cutoffs are the middle of a smooth edge, and its single points have its search for lower electronic states. The slab's runs have no spin, and that with the adsorbate was tested for a magnetic state.", "slab": "The slab was cut from the bulk crystal, with 3 trilayers, of which the lowest is held. Its back is bare and relaxed. Its cell has 72 O and 48 In, and one adsorbate on one side, which is 0.56 per nm².", "search": "The learned potential PET-MAD with D3 proposed poses from 80 starts and 24 further moves, and a second search proposed other sites for a product. DFT took a few steps in 12 trials, and went on to relax 4. The search was for the whole molecule, and didn't look for its reactions, whose products may lie much lower. Starts were put in contact, so a barrier may lie between the gas and a structure here.", "known_errors": "Against 25 measured energies of small molecules on bare MgO, TiO₂ and ZnO, r²SCAN+rVV10 passed our check. It missed them by 0.12 eV on average (20% of their mean), always binding too strongly, and changes between like cases by 0.08 eV (23%). The other methods' errors in the energies were 9% in rev-vdW-DF2, 17% in RPBE-D3, 24% in HSE06-D3 and 19% in ωB97M-V. None of those adsorbates had Br, so this case counts as unchecked. In 76 adsorptions of molecules on silicon and, less often, its oxide and nitride, mostly weak ones, the mean differences from our values corrected to CCSD(T) were 8% (0.05 eV) for r²SCAN+rVV10, 10% for rev-vdW-DF2, 12% for ωB97M-V, 15% for RPBE-D3 and 17% for HSE06-D3. In 70 random cases, two searches that were at least as thorough as this one differed by over 0.05 eV in five (by up to 1.2 eV, or about 50%), and in a sixth only one of them found a minimum with the molecule whole. So a lower structure is missed in a few per cent or more. In 25 cases, 1.3 to 2 times the area moved the energy by 0.02 eV on average (1%), and 0.19 at most. In 27 cases on nine crystalline faces, a slab half as thick again moved it by 0.01 eV on average (1%) and 0.08 at most, but on rutile TiO₂(110) the thickness moved it by up to 0.3 eV (12%).", "adsorption_energy_eV": {"r²SCAN+rVV10": -0.49, "rev-vdW-DF2": -0.39, "RPBE-D3": -0.38, "HSE06-D3": -0.49, "ωB97M-V": -0.49}, "agreement": "The 5 functionals agree on the sign. They span 0.11 eV, or 22% of r²SCAN+rVV10's value.", "lower_product_from_another_start": {"about": "So in r²SCAN+rVV10 the whole adsorbate is at best metastable. The barrier to this wasn't calculated and may be high, and other products may lie lower.", "binding": "It is split into Br (bonded to the surface's In) and H (bonded to the surface's O). Within the adsorbate 1 Br–H bond opened.", "energy_from_the_same_zero_eV": {"r²SCAN+rVV10": -3.06, "rev-vdW-DF2": -2.66, "RPBE-D3": -2.54, "HSE06-D3": -3.1, "ωB97M-V": -3.11}}, "in_r²SCAN+rVV10": {"geometry": {"about": "A bond here is a distance within 0.4 Å of the sum of two covalent radii, or 0.3 Å with H, and a partial one within about 0.7 Å.", "binding": "Its Br is near enough to the surface's In for a long or partial bond.", "bonds_to_the_surface": {"adsorbate Br to surface In (which had bonds to 5 O)": {"ang": [3.25], "bond_index_ICOBI": [0.13]}}, "height_of_its_lowest_Br_over_the_outermost_O_ang": 1.53, "its_most_changed_bonds_free_and_adsorbed_ang": {"Br–H": [[1.418, 1.428]]}, "largest_move_in_the_slab_but_for_H_ang": {"In": 0.03}, "shortest_distance_to_its_periodic_images_ang": 12.95}, "parts_of_the_energy_eV": {"straining_the_slab": 0.01, "straining_the_adsorbate": 0.0, "joining_the_two_in_those_shapes": -0.5}, "rVV10's_term_within_the_whole_eV": -0.17, "bader_charges_e": {"net_on_the_adsorbate's_atoms": 0.03, "at_its_closest_bonds_before_and_after": {"adsorbate Br": [-0.13, -0.1], "surface In (which had bonds to 5 O)": [1.89, 1.9]}}, "dipole_of_the_free_adsorbate_debye": 0.83, "shift_of_the_vacuum_level_on_adsorption_eV": -0.19, "vibrations": {"about": "Harmonic and unscaled. The slab is fixed. Modes against the surface are rough, and those under 100 cm⁻¹ aren't listed.", "free_per_cm": [2640], "adsorbed_per_cm": [2562, 307, 243], "change_of_zero_point_energy_on_adsorption_eV": 0.04}, "structure": {"about": "In Å, from the slab's nearest atom, with z along the outward normal.", "cell_ang": [[14.324, 0.0, 0.0], [-7.162, 12.405, 0.0], [0.0, 0.0, 25.0]], "adsorbate": ["Br 1.82 -2.16 1.53", "H 2.37 -3.44 1.88"], "nearest_atoms_of_the_slab": ["O 0.00 0.00 0.00", "In -0.25 -1.87 -0.97", "In 3.66 -1.68 -1.32", "O 3.54 -3.76 -1.39", "O 1.60 -1.24 -1.88", "In 1.84 -5.27 -1.13", "O 3.56 0.26 -0.52", "O 0.32 -3.86 -1.63", "O 3.51 -6.35 -0.51", "In 1.61 0.91 -1.12"]}}, "orbital_levels_from_the_vacuum_eV": {"about": "A thin slab's edges differ from a thick crystal's, and may be those of either face. An empty level within 1.2 eV of the vacuum is left out.", "r²SCAN+rVV10": {"clean_slab_over_the_whole_zone": {"highest_filled": -6.5, "lowest_empty": -5.09}, "free_adsorbate": {"highest_filled": -7.74}, "with_the_adsorbate_on_the_mesh": {"highest_filled": -6.33, "lowest_empty": -4.89, "shares_of_those_on_the_adsorbate": [0.0, 0.01]}}, "HSE06": {"clean_slab_over_the_whole_zone": {"highest_filled": -7.18, "lowest_empty": -4.79}, "free_adsorbate": {"highest_filled": -8.37}, "with_the_adsorbate_on_the_mesh": {"highest_filled": -7.02, "lowest_empty": -4.61, "shares_of_those_on_the_adsorbate": [0.0, 0.01]}}}, "runs_below": "They are those on the slab with its adsorbate, and any that ran out of memory. The references' had like inputs, and are left out with their warnings. The first steps were stopped after six on purpose, which the DFT code can call a failure.", "run_times": ["search for poses with the learned potential PET-MAD-S 1.6.0 and D3 (122 atoms): 1,080 s on 16 vCPUs (AMD EPYC).", "r²SCAN+rVV10 first steps from several poses in the DFT code, 4 runs (122 atoms): 241 to 533 s each on 8 vCPUs (AMD EPYC).", "r²SCAN+rVV10 relaxation, 3 runs (122 atoms): 155 to 494 s each on 8 vCPUs (AMD EPYC).", "relaxations with a learned potential, and not DFT (122 atoms): 17 s on one shared H100.", "r²SCAN+rVV10 forces at displaced structures, for vibrations, in the DFT code (122 atoms): 462 s on 8 vCPUs (AMD EPYC).", "r²SCAN+rVV10 single point, 2 runs (122 atoms): 232 to 461 s each on 8 vCPUs (AMD EPYC).", "rev-vdW-DF2 and RPBE single points, 2 runs (122 atoms): 64 to 76 s each on 8 vCPUs (AMD EPYC).", "HSE06 single point, 2 runs (122 atoms): 15 to 18 s each on one H200.", "ωB97M-V single point, 2 runs (122 atoms): 25 to 26 s each on one H200."]}